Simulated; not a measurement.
{"formula": "AgHg(CO3)2", "space_group": "C2/c", "property": "Bader charges", "method": {"name": "r²SCAN, with Bader's analysis of the density", "program": "our DFT code", "known_error": "In our tests on over 100 crystals, our DFT code's and VASP's mean charges of an element differed by 0.01 e in the median, and by about 0.3 e at most, in perchlorates, where our DFT code's match a calculation with all the electrons."}, "notes": ["Sites are numbered by element in the order of the structure's list, and are given only where an element's atoms differ by 0.05 e or more.", "A Bader charge is not an oxidation state: in a salt it's usually smaller, and in an alloy it also counts how the atoms share the space.", "Our own script averages the atoms' charges, and gives any maximum of the density on a bond between two like atoms of a non-metal or metalloid to those atoms.", "The values leave out spin–orbit coupling.", "The remaining notes are on the crystal's structure and ground state.", "r²SCAN can choose the wrong magnetic order, or give one to a crystal that really has none."], "caution": "The crystal's structure or ground state is in some doubt; see the notes after the results.", "values": {"mean_charges_e": {"Ag": 1.08, "Hg": 1.24, "C": 2.37, "O": -1.18}, "charges_of_unlike_sites_e": {"O1": -1.15, "O2": -1.19, "O3": -1.2}, "mean_basin_volumes_Å3": {"Ag": 16.6, "Hg": 18.6, "C": 3.2, "O": 13.3}}, "structure": {"cell": {"a": 8.351, "b": 10.104, "c": 6.012, "beta": 106.93}, "sites": [["Ag", "4e", 0, 0.116, 0.25], ["Hg", "4e", 0, 0.6235, 0.25], ["C", "8f", 0.2482, 0.1448, 0.7437], ["O", "8f", 0.1239, 0.0805, 0.6107], ["O", "8f", 0.1309, 0.4227, 0.1263], ["O", "8f", 0.2495, 0.2283, 0.2527]], "relaxed_in": "r²SCAN", "starting_structure": "a calculated one from the Alexandria database"}, "ground_state": {"method": "r²SCAN", "program": "our DFT code", "energy_above_hull_meV_per_atom": 35, "magnetic_order": "antiferromagnetic"}, "notes_on_the_results": {"notes": ["The remaining notes are on the crystal's structure and ground state.", "The ground state's band edges weren't searched for again with spin–orbit coupling, so its gap with that may be too wide.", "Without a U, the gap in r²SCAN of a compound with moments on an open d shell can be several times too narrow."]}, "run_times": {"this_property": ["Our DFT code, r²SCAN single point with Bader charges (40 atoms, 80 k-points, spin-polarised): 99 s on 16 vCPUs (Intel Xeon)."]}}